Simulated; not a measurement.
{"series": "Reductive elimination of H–SiMe3 from MH(SiMe3), in the gas", "what_changes": "the central atom, M", "about": "These values are gathered from the members' own records, and the series may have further members that aren't given here. A pair of members is compared in the methods that have both. The methods disagree on it if two put it in opposite orders, each by more than any stated margin, and it's otherwise too close to tell if one is within that margin. Signs are counted likewise. A percentage is null where the mean size is within the margin. Agreement between methods doesn't show that they're right.", "quantities": [{"quantity": "the reaction's enthalpy at 298 K, in kJ/mol", "methods_and_checks": ["Single points, in Gaussian bases, on PBE0-D3(BJ) structures, with shared vibrational and spin–orbit terms. CCSD(T) is in a triple-zeta basis, with MP2's correction to quadruple zeta. A member may never have been made. The check that follows covers only the members that are marked as within it. On 16 measured enthalpies of reductive elimination (of H2, CH4, SiH4 or a halogen, mostly from groups 13 and 14), ωB97M-V is off by a mean of 11 kJ/mol (3.7%), and passes the marks that were set beforehand."], "members": [{"member": "ZnH(SiMe3)", "ωB97M-V": -21.7, "PBE0-D3(BJ)": -13.2, "r²SCAN-D4": -4.0, "ωB97M(2)": -20.0, "CCSD(T)": -14.8}, {"member": "SeH(SiMe3)", "ωB97M-V": 258.8, "PBE0-D3(BJ)": 274.9, "r²SCAN-D4": 274.0, "ωB97M(2)": 267.9, "CCSD(T)": 262.1}, {"member": "TeH(SiMe3)", "note": "Te has a degenerate ground state, whose spin–orbit lowering (about 27 kJ/mol to first order) is treated only roughly, and may be missed in part or wholly. Every method shares that error.", "ωB97M-V": 160.8, "PBE0-D3(BJ)": 179.7, "r²SCAN-D4": 171.1, "ωB97M(2)": 170.8, "CCSD(T)": 165.9}], "agreement": {"margin": 4.0, "all methods": {"on_each_member's_sign": {"agree": 2, "disagree": 0, "too_close_to_tell": 1}, "on_each_pair's_order": {"agree": 3, "disagree": 0}}, "PBE0-D3(BJ) against ωB97M-V": {"on_each_member's_sign": {"agree": 3, "disagree": 0}, "on_each_pair's_order": {"agree": 3, "disagree": 0}, "mean_difference": 14.5, "mean_absolute_difference_as_percent_of_the_mean_size": 9.9, "mean_absolute_difference_in_changes_between_members_as_percent_of_their_mean_size": 3.7}, "r²SCAN-D4 against ωB97M-V": {"on_each_member's_sign": {"agree": 2, "disagree": 0, "too_close_to_tell": 1}, "on_each_pair's_order": {"agree": 3, "disagree": 0}, "mean_difference": 14.4, "mean_absolute_difference_as_percent_of_the_mean_size": 9.8, "mean_absolute_difference_in_changes_between_members_as_percent_of_their_mean_size": 2.6}, "ωB97M(2) against ωB97M-V": {"on_each_member's_sign": {"agree": 3, "disagree": 0}, "on_each_pair's_order": {"agree": 3, "disagree": 0}, "mean_difference": 6.93, "mean_absolute_difference_as_percent_of_the_mean_size": 4.7, "mean_absolute_difference_in_changes_between_members_as_percent_of_their_mean_size": 3.0}, "CCSD(T) against ωB97M-V": {"on_each_member's_sign": {"agree": 3, "disagree": 0}, "on_each_pair's_order": {"agree": 3, "disagree": 0}, "mean_difference": 5.1, "mean_absolute_difference_as_percent_of_the_mean_size": 3.5, "mean_absolute_difference_in_changes_between_members_as_percent_of_their_mean_size": 1.3}}}]}